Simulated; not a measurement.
{"series": "A molecule breaks one of a surface atom's bonds (the proton's relay: none; the surface: Ge(111), with one H on each top Ge atom; the site: 1; the bond: to *Ge (a back bond); the atom's end groups: I₃; the atom's bonds to the solid: 1; the earlier steps: 2 × HI)", "what_changes": "the etchant", "about": "These values are gathered from the members' own records, and the series may have further members that aren't given here. A pair of members is compared in the methods that have both. The methods disagree on it if two put it in opposite orders, each by more than any stated margin, and it's otherwise too close to tell if one is within that margin. Signs are counted likewise. A percentage is null where the mean size is within the margin. Agreement between methods doesn't show that they're right.", "quantities": [{"quantity": "the adsorption energy, in eV", "methods_and_checks": [{"for": ["HI"], "about": "Plane-wave PAW DFT on slabs in the DFT code, with no zero-point terms. A learned potential proposed the structures, r²SCAN+rVV10 converged them, and any other method is a single point on those. Where 17 saddles from the same search were set against experiments, mostly for small molecules on silicon and metals, r²SCAN+rVV10's energy from the gas was off by 0.38 eV on average (70% of their mean size), and too low in 16. Against seven measured activation energies of eliminations from silanes, halodisilanes and germanes in the gas, r²SCAN+rVV10 with zero-point terms was off by 0.18 eV on average (8%), and missed our mark on the changes between like reactions (0.28 eV off, or about 100% of their mean size). On those molecules ωB97M-V (7%) and CCSD(T) (5%) met our marks. The highest step of one atom's removal didn't predict the measured activation energies of eight whole etches of Si and SiO₂, and missed our mark. Three of those, all by halogens or their atoms, had a stage for which no path to a stable product was found, and the other five were off by 0.8 eV on average (about 80%). RPBE has no dispersion term, so can put a state that dispersion binds, as it does a large adsorbed molecule, far too high. The methods' agreement is therefore also counted without it. A value “on a cluster” is a hybrid's on the slab, corrected to the named method on a cluster that is cut from it, and so isn't independent of that hybrid's."}, {"for": ["I₂"], "about": "Plane-wave PAW DFT on slabs in the DFT code, with no zero-point terms. A learned potential proposed the structures, r²SCAN+rVV10 converged them, and any other method is a single point on those. Where 17 saddles from the same search were set against experiments, mostly for small molecules on silicon and metals, r²SCAN+rVV10's energy from the gas was off by 0.38 eV on average (70% of their mean size), and too low in 16. Against seven measured activation energies of eliminations from silanes, halodisilanes and germanes in the gas, r²SCAN+rVV10 with zero-point terms was off by 0.18 eV on average (8%), and missed our mark on the changes between like reactions (0.28 eV off, or about 100% of their mean size). On those molecules ωB97M-V (7%) and CCSD(T) (5%) met our marks. The highest step of one atom's removal didn't predict the measured activation energies of eight whole etches of Si and SiO₂, and missed our mark. Three of those, all by halogens or their atoms, had a stage for which no path to a stable product was found, and the other five were off by 0.8 eV on average (about 80%). RPBE has no dispersion term, so can put a state that dispersion binds, as it does a large adsorbed molecule, far too high. The methods' agreement is therefore also counted without it."}], "members": [{"member": "HI", "note": "Its own record lists a doubt. Its path starts with one bond already parted, for which no saddle was located. Earlier steps left its group in a pit, and the value includes the relief of any strain there.", "r²SCAN+rVV10": -0.26, "HSE06-D3(BJ)": -0.4, "rev-vdW-DF2": -0.29, "RPBE": 0.08, "ωB97M-V on a cluster": -0.29}, {"member": "I₂", "note": "Its own record lists a doubt. A search for the etchant's first reaction there has a record of its own. Earlier steps left its group in a pit, and the value includes the relief of any strain there.", "r²SCAN+rVV10": -0.66, "HSE06-D3(BJ)": -0.83, "rev-vdW-DF2": -0.7, "RPBE": 0.02}], "agreement": {"margin": 0.03, "all methods but RPBE and ωB97M-V on a cluster": {"on_each_member's_sign": {"agree": 2, "disagree": 0}, "on_each_pair's_order": {"agree": 1, "disagree": 0}}, "all methods": {"on_each_member's_sign": {"agree": 0, "disagree": 1, "too_close_to_tell": 1}, "on_each_pair's_order": {"agree": 1, "disagree": 0}}, "HSE06-D3(BJ) against r²SCAN+rVV10": {"on_each_member's_sign": {"agree": 2, "disagree": 0}, "on_each_pair's_order": {"agree": 1, "disagree": 0}, "mean_difference": -0.155, "mean_absolute_difference_as_percent_of_the_mean_size": 33.7, "mean_absolute_difference_in_changes_between_members_as_percent_of_their_mean_size": 7.5}, "rev-vdW-DF2 against r²SCAN+rVV10": {"on_each_member's_sign": {"agree": 2, "disagree": 0}, "on_each_pair's_order": {"agree": 1, "disagree": 0}, "mean_difference": -0.035, "mean_absolute_difference_as_percent_of_the_mean_size": 7.6, "mean_absolute_difference_in_changes_between_members_as_percent_of_their_mean_size": 2.5}, "RPBE against r²SCAN+rVV10": {"on_each_member's_sign": {"agree": 0, "disagree": 1, "too_close_to_tell": 1}, "on_each_pair's_order": {"agree": 1, "disagree": 0}, "mean_difference": 0.51, "mean_absolute_difference_as_percent_of_the_mean_size": 110.9, "mean_absolute_difference_in_changes_between_members_as_percent_of_their_mean_size": 85.0}}}, {"quantity": "the reaction energy, in eV", "methods_and_checks": [{"for": ["HI"], "about": "Plane-wave PAW DFT on slabs in the DFT code, with no zero-point terms. A learned potential proposed the structures, r²SCAN+rVV10 converged them, and any other method is a single point on those. Where 17 saddles from the same search were set against experiments, mostly for small molecules on silicon and metals, r²SCAN+rVV10's energy from the gas was off by 0.38 eV on average (70% of their mean size), and too low in 16. Against seven measured activation energies of eliminations from silanes, halodisilanes and germanes in the gas, r²SCAN+rVV10 with zero-point terms was off by 0.18 eV on average (8%), and missed our mark on the changes between like reactions (0.28 eV off, or about 100% of their mean size). On those molecules ωB97M-V (7%) and CCSD(T) (5%) met our marks. The highest step of one atom's removal didn't predict the measured activation energies of eight whole etches of Si and SiO₂, and missed our mark. Three of those, all by halogens or their atoms, had a stage for which no path to a stable product was found, and the other five were off by 0.8 eV on average (about 80%). RPBE has no dispersion term, so can put a state that dispersion binds, as it does a large adsorbed molecule, far too high. The methods' agreement is therefore also counted without it. A value “on a cluster” is a hybrid's on the slab, corrected to the named method on a cluster that is cut from it, and so isn't independent of that hybrid's."}, {"for": ["I₂"], "about": "Plane-wave PAW DFT on slabs in the DFT code, with no zero-point terms. A learned potential proposed the structures, r²SCAN+rVV10 converged them, and any other method is a single point on those. Where 17 saddles from the same search were set against experiments, mostly for small molecules on silicon and metals, r²SCAN+rVV10's energy from the gas was off by 0.38 eV on average (70% of their mean size), and too low in 16. Against seven measured activation energies of eliminations from silanes, halodisilanes and germanes in the gas, r²SCAN+rVV10 with zero-point terms was off by 0.18 eV on average (8%), and missed our mark on the changes between like reactions (0.28 eV off, or about 100% of their mean size). On those molecules ωB97M-V (7%) and CCSD(T) (5%) met our marks. The highest step of one atom's removal didn't predict the measured activation energies of eight whole etches of Si and SiO₂, and missed our mark. Three of those, all by halogens or their atoms, had a stage for which no path to a stable product was found, and the other five were off by 0.8 eV on average (about 80%). RPBE has no dispersion term, so can put a state that dispersion binds, as it does a large adsorbed molecule, far too high. The methods' agreement is therefore also counted without it."}], "members": [{"member": "HI", "note": "Its own record lists a doubt. Earlier steps left its group in a pit, and the value includes the relief of any strain there.", "r²SCAN+rVV10": -0.55, "HSE06-D3(BJ)": -0.21, "rev-vdW-DF2": -0.33, "RPBE": -1.29, "ωB97M-V on a cluster": -0.37}, {"member": "I₂", "note": "Its own record lists a doubt. A search for the etchant's first reaction there has a record of its own. Earlier steps left its group in a pit, and the value includes the relief of any strain there.", "r²SCAN+rVV10": -1.11, "HSE06-D3(BJ)": -0.86, "rev-vdW-DF2": -0.91, "RPBE": -1.51}], "agreement": {"margin": 0.03, "all methods but RPBE and ωB97M-V on a cluster": {"on_each_member's_sign": {"agree": 2, "disagree": 0}, "on_each_pair's_order": {"agree": 1, "disagree": 0}}, "all methods": {"on_each_member's_sign": {"agree": 2, "disagree": 0}, "on_each_pair's_order": {"agree": 1, "disagree": 0}}, "HSE06-D3(BJ) against r²SCAN+rVV10": {"on_each_member's_sign": {"agree": 2, "disagree": 0}, "on_each_pair's_order": {"agree": 1, "disagree": 0}, "mean_difference": 0.295, "mean_absolute_difference_as_percent_of_the_mean_size": 35.5, "mean_absolute_difference_in_changes_between_members_as_percent_of_their_mean_size": 16.1}, "rev-vdW-DF2 against r²SCAN+rVV10": {"on_each_member's_sign": {"agree": 2, "disagree": 0}, "on_each_pair's_order": {"agree": 1, "disagree": 0}, "mean_difference": 0.21, "mean_absolute_difference_as_percent_of_the_mean_size": 25.3, "mean_absolute_difference_in_changes_between_members_as_percent_of_their_mean_size": 3.6}, "RPBE against r²SCAN+rVV10": {"on_each_member's_sign": {"agree": 2, "disagree": 0}, "on_each_pair's_order": {"agree": 1, "disagree": 0}, "mean_difference": -0.57, "mean_absolute_difference_as_percent_of_the_mean_size": 68.7, "mean_absolute_difference_in_changes_between_members_as_percent_of_their_mean_size": 60.7}}}]}